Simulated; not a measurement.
{"formula": "RbMgZnF6", "space_group": "Imma", "property": "magnetic ground state among collinear orders", "method": {"name": "r²SCAN", "program": "dft", "known_error": "On oxides and halides that come out as metals without a U in our tests, it told rightly whether a magnet has a net moment or is an antiferromagnet in 25 of 44, and gave moments to 32 of 38 that have no magnetic order. Its competing phases and elements may have used any of our builds. Put on one zero, their energies agreed within 0.13 meV per atom in nine of ten, but about one magnetic run in fifty ended in another state."}, "notes": ["The moments are spins alone, and a site's is that within a sphere whose radius is about 0.4 of its atom's shortest bond.", "A label such as F1 counts that element's sites, in the structure's order.", "Without a U, r²SCAN can turn an insulating oxide or halide with moments into a metal.", "r²SCAN can give a metal moments that are too large, or that the real one lacks, and can choose the wrong order."], "caution": "Some of these results are doubtful; see the notes after them.", "structure": {"cell": {"a": 7.109, "b": 7.366, "c": 10.1}, "sites": [["Rb", "4e", 0, 0.25, 0.6181], ["Mg", "4c", 0.25, 0.25, 0.25], ["Zn", "4a", 0, 0, 0], ["F", "4e", 0, 0.25, 0.3252], ["F", "4e", 0, 0.25, 0.9339], ["F", "16j", 0.1935, 0.0485, 0.1254]], "relaxed_in": "r²SCAN", "starting_structure": "a calculated one from the Alexandria database"}, "values": {"magnetic_order": "ferromagnetic", "kind_of_order_is_decided_in_this_method": true, "net_moment_μB_per_formula_unit": 1.0, "magnetisation_T": 0.088, "site_moments_μB": {"Zn": 0.29, "F1": 0.05, "F2": 0.13, "F3": 0.13}, "spin_polarisation_at_fermi_level_percent": -100, "whole_band_gap_of_the_insulating_spin_eV": 7.04, "list_of_orders": [{"order": "parallel spins", "energy_meV_per_magnetic_atom": 0}, {"order": "spins opposed in none of the Zn–Zn pairs at 3.68 Å, 1/4 at 6.18 Å and half at 7.11 Å", "energy_meV_per_magnetic_atom": 6.8}, {"order": "spins opposed in none of the Zn–Zn pairs at 3.68 Å, half at 6.18 Å and all at 7.11 Å", "energy_meV_per_magnetic_atom": 13.9}, {"order": "spins opposed in none of the Zn–Zn pairs at 3.68 Å, all at 6.18 Å and none at 7.11 Å", "energy_meV_per_magnetic_atom": 23}, {"order": "spins opposed in all of the Zn–Zn pairs at 3.68 Å, none at 6.18 Å and none at 7.11 Å", "energy_meV_per_magnetic_atom": 43}]}, "ground_state": {"method": "r²SCAN", "program": "dft", "energy_above_hull_meV_per_atom": 29}, "notes_on_the_results": {"notes": ["By their coarse meshes of k-points, the list's energies can be several meV off.", "The polarisation is averaged over about 0.1 eV, and is negative since it favours the minority spin.", "The pairs that F bridges at over 140° are Zn–F–Zn at 3.68 Å (140°).", "This is the lowest state found from 11 collinear starts. The list's distances and energies, per Zn, are from rougher runs with fewer k-points, on the structure relaxed from parallel spins. With the two compared states relaxed and with the full k-points, the best other state of short period (spins opposed in none of the pairs at 3.68 Å, half at 6.18 Å and all at 7.11 Å) lies 9.3 meV per Zn higher. An order that turns over less often, as with two layers up and two down, or unevenly, as with one spin in four, lies closer to parallel spins, at +6.5 meV per Zn with the full k-points, but isn't counted as the best other state. The list leaves out further states, from +39 up.", "It is a half-metal, with its gap in the majority spin."]}}